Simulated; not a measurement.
{"title": "Selective deposition: binding and first reactions of Mo(cht)(CO)₃ [tricarbonyl(cycloheptatriene)molybdenum] on bare cubic TaN(100), distorted", "notation": "A star marks what is bound to the surface. cht is cycloheptatriene and CO is carbonyl.", "series": [{"series": "Selective deposition: Mo(cht)(CO)₃ [tricarbonyl(cycloheptatriene)molybdenum] on each surface", "what_changes": "the surface"}, {"series": "Selective deposition: each precursor on bare cubic TaN(100), distorted", "what_changes": "the precursor"}], "method": {"slab": "The slab was cut from the bulk crystal, with 3 atomic layers. The lowest is held at the bulk's places. The best arrangements from annealing with the learned potential PET-MAD-S were at most 0.01 eV lower in DFT. For this record DFT relaxed all but the 32 held atoms of the slab's 96 (Ta₄₈N₄₈), in a periodic cell of 12.41 by 12.41 Å at 90° (1.54 nm²) that is 25 Å high.", "dft": "Plane-wave PAW DFT, with a cutoff of 540 eV (around which the plane waves fade out), a 3×3 mesh of k-points centred on Γ, Gaussian smearing of 0.2 eV and a dipole correction. Each gas is one molecule in a box, at the same cutoff. Structures were converged on r²SCAN+rVV10's own forces, to 0.03 eV/Å unless a doubt says otherwise, by our optimiser, in which a learned potential only chooses the next point. Each energy is then a single point with a search for lower electronic states, magnetic ones included. The values in optB88-vdW, rev-vdW-DF2 and RPBE are such single points on r²SCAN+rVV10's structures, and not those methods' own minima or saddles. RPBE has no dispersion term, so can put a state that dispersion binds, as it does a large adsorbed molecule, far too high.", "search_for_poses": "Poses of the whole molecule were proposed by the learned potential PET-MAD-S 1.6.0 and another learned potential, from 240 starts and by brief heating. DFT relaxed 7 of the lowest. The bound state is the lowest that stayed whole, of those and of the reactions' own starts, and a lower one may exist.", "search_for_reactions": "The sorts of reaction were chosen by rule, from the molecule's groups and the face's sites. Each was searched with the potential PET-MAD (PET-MAD-S 1.6, learned from r²SCAN without spin), with D3(BJ) added, from many docked starts at a few sites of each kind and from the lowest poses, by climbing from half-made bonds and by driving them. It would flatten this face, so its forces on the face's atoms were shifted to vanish at DFT's structure. DFT followed the likeliest paths of the likeliest sorts, going by their tops and by how firmly their products are held. A product is its own path's, and a lower one may lie at another site. A saddle has a negative curvature in DFT, and was followed down on both sides. No barrier was searched for between the gas, the bound state and a path's own start. A lower path, or another reaction altogether, may exist.", "warnings": "The optimiser's points go through the program's interface for dynamics, which can warn of a trajectory's energy whenever the search jumps to an unrelated structure. A real change of electronic state at a given structure shows against its single point, and is then listed as a doubt.", "states": "All of these are r²SCAN+rVV10's, unless a key names another method. An atom's number is its place in the cell, and a bonded neighbour is any atom within about 1.3 times the sum of the covalent radii, which at a saddle can be a mere contact. Energies count from the surface before the step, with any arriving gas far away. An imaginary wavenumber is from DFT's curvature along a direction that the optimiser's model gave, so its size is a lower limit. Atoms' moments are Hirshfeld's. Where a molecule has no bound empty level, its LUMO is a state of its box. A d band's centre is taken from 10 eV below the Fermi level to 5 eV above. The dipole is the whole cell's, and is positive where its positive end is on top. Lists of vibrations hold the other atoms still, and so can give a smaller imaginary one. Positions are those of the molecule and the atoms that hold it, with the vacuum along +z."}, "known_errors": ["This method's transition states missed our check against measurements: r²SCAN+rVV10 put 18 of 19, mostly of small molecules on silicon and metals, lower against the gas than experiments do, and was off by 0.38 eV on average (76% of their mean size, or 3.7 decades in a rate at 250 °C), and rev-vdW-DF2 by 0.30 eV (59%). A second check judged r²SCAN+rVV10's mean errors by pass marks that we fixed beforehand. Its measurements are mostly of small molecules, and its desorptions mostly of weakly bound ones, near 200 K. The 55 free-energy barriers to desorption from metals were 22% off, mostly too high, which passes, but is no better than guessing one value for all (rev-vdW-DF2 was 30% off, mostly too low, and misses). Without Au and Ag r²SCAN+rVV10's error is 32%, which would miss. The 31 on bare oxides and graphite were 18% off, which passes (rev-vdW-DF2 was 29% off, and misses). The 20 prefactors of desorption were 1.5 decades off, mostly too high, which only just passes, but is no better than guessing one value for all. The 16 free-energy barriers to a first reaction on metals were 26% off, mostly too low, which misses (rev-vdW-DF2 was 26% off, mostly too low, and misses). The 14 free-energy barriers to a layer's decomposition on metals were 51% off, mostly too high, which misses, and is no better than guessing one value for all (rev-vdW-DF2 was 50% off, and misses). The worst was four times too high, in a perfect layer that left its fragments no free site, and 3 more layers gave no value. The 10 chances that a precursor reacts at a collision were 4.2 decades off, too high in 8, which misses, and is no better than guessing one value for all (rev-vdW-DF2 was 4.0 decades off, too high in 8, and misses). About half of those references are our estimates from the dose that saturates a face, whereas the calculation is for its best site. The 12 chances that H₂ or CH₄ reacts at a collision with a metal were 1.6 decades off, too high in 12, which passes (rev-vdW-DF2 was 1.0 decades off, too high in 10, and passes). The 43 full layers' densities were 27% off, which misses. On metals the outcome was right for 42 of 43 molecules that react on heating, and 18 of 27 that leave whole, which misses. Another 5 of its slowest cases hadn't ended. No rate was checked for a precursor of Mo, Ru or Hf, on a native oxide, or for any precursor on a layer.", "In r²SCAN+rVV10, 39 bound states moved by 0.02 eV on average (1% of the binding), and by 0.2 eV at most. The tops of 34 fastest reactions moved by 0.11 eV (11% of the barrier): four were lower by 0.1 to 0.5 eV, and three were higher, the worst by 0.8 and 1.2 eV. Once a slower reaction's top fell by 0.5 eV, which made it the fastest. Both searches share their potentials and their rules for sites, so they can miss the same path.", "Outside the rates, energies are electronic ones, extrapolated to no smearing, with no zero-point, thermal or entropy terms and no spin–orbit coupling. They hold for this slab and coverage, and the slab's size wasn't varied for this case.", "The face is one ideal slab, without steps, defects or impurities other than any that its description names, and it carries one such molecule in each cell.", "These are calculated steps on ideal slabs, and no forecast of whether or where a film grows, even where the methods agree. A rule that we built on such steps called 22 of 50 published cases of selective deposition rightly (44%), where always saying “no selectivity” gets 25.", "The TaN(100) slab isn't in its lowest form. The values here count from the slab as it was prepared, unless they say otherwise. We didn't test whether a state has taken a lower form.", "Our TaN(100) has only three planes, which may be too few. "], "doubts": ["Real cubic TaN has vacancies. This perfect, thin slab distorts, which lifts one top N in four and lowers the energy by about 0.17 eV for each top Ta. That pattern is this cell's, not a measured one, and an adsorbate can change it.", "Some of these results are doubtful; see the notes after them."], "binding": {"value": {"quantity": "adsorption energy, which is negative where it binds. With its sign turned it's the barrier to desorption, if none lies in the way of adsorption", "eV": {"r²SCAN+rVV10": -3.83, "optB88-vdW": -3.39, "rev-vdW-DF2": -3.23, "RPBE": -0.89}, "agreement": "The slab's 3 methods with dispersion agree on the sign, and span 0.60 eV, or 16% of r²SCAN+rVV10's value. RPBE, without dispersion, has the same sign as r²SCAN+rVV10."}, "relaxed_poses_above_the_lowest_in_r²SCAN+rVV10_eV": "0.00, 0.07, 0.07, 0.16 (it reacted), 0.31, 0.36, 0.61. These are the relaxations' own energies, before any search for a lower magnetic state.", "held_by": "2 bonds between its O and the face's Ta and 4 bonds between its C and the face's Ta", "shortest_distances_Å": {"its O to the face's Ta": 2.07, "its C to the face's Ta": 2.23}, "its_most_stretched_bond": "Mo–C, by 29%", "states": {"the surface alone": {"bader_charges_e": {"Ta69": 1.82, "Ta71": 1.82}, "moments_muB": {"cell": 0.12, "Ta69": -0.02, "Ta71": -0.02}, "work_function_eV": 3.34, "d_band_centres_from_the_fermi_level_eV": {"Ta69": -0.02, "Ta71": -0.02}, "dipole_e_Å": 0.33}, "the free molecule": {"bonded_neighbours_Å": {"Mo97": "9 C at 1.97 to 2.45", "O116": "C115 1.15", "O118": "C117 1.15"}, "bader_charges_e": {"Mo97": 1.34, "O116": -1.2, "O118": -1.2}, "homo_lumo_gap_eV": {"r²SCAN+rVV10": 2.43}}, "the bound molecule": {"bonded_neighbours_Å": {"Ta69": "O116 2.10, N81 2.20, N53 2.21, N84 2.22, N85 2.23, N88 2.31", "Ta71": "O118 2.07, N83 2.19, N87 2.23, N82 2.24, N55 2.25, N86 2.32, C117 2.72", "Mo97": "8 C at 1.92 to 2.49", "O116": "C115 1.27, Ta69 2.10", "O118": "C117 1.28, Ta71 2.07"}, "bader_charges_e": {"Ta69": 2.09, "Ta71": 2.1, "Mo97": 1.42, "O116": -1.26, "O118": -1.25, "sum over the atoms from the gas": -1.98}, "moments_muB": {"cell": 0.84, "Ta69": 0.0, "Ta71": 0.0, "Mo97": 0.0, "O116": 0.0, "O118": 0.0}, "work_function_eV": 3.67, "dipole_e_Å": 0.08}}, "vibrations": {"method": "r²SCAN+rVV10, harmonic, with imaginary wavenumbers written as negative", "moving_atoms": "C10H8MoO3", "zero_point_energy_less_the_reactants_eV": -0.05, "wavenumbers_per_cm": [3180, 3147, 3129, 3125, 2997, 2966, 2910, 2790, 1998, 1523, 1485, 1483, 1458, 1432, 1422, 1394, 1360, 1311, 1288, 1246, 1219, 1215, 1139, 1089, 1042, 984, 970, 959, 956, 896, 884, 879, 839, 808, 793, 730, 704, 613, 600, 582, 545, 526, 515, 497, 474, 456, 438, 430, 414, 387, 354, 336, 288, 249, 239, 213, 198, 182, 170, 152, 118, 80, 66, 62, 47, 43]}, "positions_Å": "N53 7.75 4.48 8.09; N55 7.77 -1.74 8.06; Ta68 4.59 1.56 10.36; Ta69 7.68 4.70 10.30; Ta71 7.72 -1.46 10.29; Ta72 7.76 1.54 10.81; N81 6.14 6.22 10.70; N82 6.26 -3.13 10.62; N83 6.12 0.04 10.36; N84 6.18 3.06 10.37; N85 9.32 6.21 10.38; N86 9.33 -3.12 10.37; N87 9.36 0.04 10.28; N88 9.33 3.09 10.33; Mo97 7.23 1.55 13.67; C98 4.24 0.21 13.35; C99 5.52 -0.19 14.06; C100 5.98 0.34 15.27; C101 5.91 1.72 15.59; C102 5.42 2.72 14.71; C103 4.99 2.59 13.38; C104 4.24 1.55 12.63; H105 3.98 -0.60 12.65; H106 3.44 0.20 14.10; H107 5.85 -1.20 13.85; H108 6.57 -0.29 15.92; H109 6.30 2.05 16.55; H110 5.63 3.74 15.03; H111 4.94 3.57 12.89; H112 3.19 1.91 12.59; C113 8.99 1.57 14.62; O114 10.04 1.59 15.09; C115 7.70 3.05 12.58; O116 7.74 4.29 12.35; C117 7.75 0.11 12.52; O118 7.85 -1.16 12.34"}, "notes_on_the_binding": ["In optB88-vdW the atoms' moments differ much from r²SCAN+rVV10's in the surface alone and the bound molecule.", "In rev-vdW-DF2 the atoms' moments differ much from r²SCAN+rVV10's in the surface alone and the bound molecule.", "In RPBE the atoms' moments differ much from r²SCAN+rVV10's in the surface alone and the bound molecule."], "reactions": [{"sort": "scission of one of its C–H bonds on the face's metal atoms", "equation": "Mo(cht)(CO)₃ → C₁₀H₇MoO₃* + H*, by C–H scission, on the face's metal atoms", "reacting_bonds": {"where_the_path's_search_began": "at a C bonded to two C, one H and one Mo, over one Ta atom", "bonds_to_break": ["C104–H112"], "pairs_that_the_search_drew_together": ["H112–Ta68", "C104–Ta68"]}, "outcome": "One saddle was found on the path.", "doubts": ["Some of these results are doubtful; see the notes after them."], "values": [{"quantity": "barrier, from the bound molecule to the highest saddle", "eV": {"r²SCAN+rVV10": 0.93, "optB88-vdW": 0.96, "rev-vdW-DF2": 0.96, "RPBE": 1.0}, "agreement": "The slab's 3 methods with dispersion span 0.03 eV, or 3% of r²SCAN+rVV10's value."}, {"quantity": "energy of the highest saddle, from the reactants apart", "eV": {"r²SCAN+rVV10": -2.9, "optB88-vdW": -2.43, "rev-vdW-DF2": -2.27, "RPBE": 0.11}, "agreement": "The slab's 3 methods with dispersion agree on the sign, and span 0.63 eV, or 22% of r²SCAN+rVV10's value. RPBE, without dispersion, has the opposite sign to r²SCAN+rVV10."}, {"quantity": "reaction energy with all the products on the surface, from the reactants apart", "eV": {"r²SCAN+rVV10": -3.86, "optB88-vdW": -3.45, "rev-vdW-DF2": -3.22, "RPBE": -0.85}, "agreement": "The slab's 3 methods with dispersion agree on the sign, and span 0.64 eV, or 17% of r²SCAN+rVV10's value. RPBE, without dispersion, has the same sign as r²SCAN+rVV10."}], "notes": ["In optB88-vdW the atoms' moments differ much from r²SCAN+rVV10's in the surface before the step, the path's start, the saddle and the path's end.", "In rev-vdW-DF2 the atoms' moments differ much from r²SCAN+rVV10's in the surface before the step, the path's start, the saddle and the path's end.", "In RPBE the atoms' moments differ much from r²SCAN+rVV10's in the surface before the step, the path's start, the saddle and the path's end."], "states": [{"state": "the path's start", "is": "a minimum", "energy_eV": -3.83, "lengths_Å": {"C104–H112": 1.11, "H112–Ta68": 2.67}, "bonded_neighbours_Å": {"C104": "H112 1.11, C103 1.49, C98 1.53, Ta68 2.30", "H112": "C104 1.11"}, "bader_charges_e": {"Ta68": 2.17, "C104": -0.29, "H112": -0.04, "sum over the atoms from the gas": -1.98}, "moments_muB": {"cell": 0.05, "Ta68": 0.0, "C104": 0.0, "H112": 0.0}, "work_function_eV": 3.69, "dipole_e_Å": 0.01, "other_bonds_since_the_reactants": "Ta69–O116, Ta71–C117, Ta71–O118, Ta72–C115 and Ta72–C117 formed, and N56–Ta72 and Mo97–C104 parted"}, {"state": "the saddle", "is": "a saddle", "energy_eV": -2.9, "lengths_Å": {"C104–H112": 1.62, "H112–Ta68": 1.91, "C104–Ta68": 2.16}, "imaginary_wavenumber_per_cm": 806, "bonded_neighbours_Å": {"C104": "C103 1.42, C98 1.52, Ta68 2.16", "H112": "Ta68 1.91, Ta80 2.27"}, "bader_charges_e": {"Ta68": 2.16, "C104": -0.39, "H112": -0.26, "sum over the atoms from the gas": -2.06}, "moments_muB": {"cell": 0.91, "Ta68": 0.0, "C104": 0.0, "H112": 0.0}, "work_function_eV": 3.37, "dipole_e_Å": 0.31, "other_bonds_since_the_reactants": "Ta69–O116, Ta71–C117, Ta71–O118, Ta72–C115, Ta72–C117 and Ta80–H112 formed"}, {"state": "the path's end", "is": "a minimum", "energy_eV": -3.86, "lengths_Å": {"C104–H112": 3.06, "H112–Ta68": 3.52, "C104–Ta68": 2.16}, "bonded_neighbours_Å": {"C104": "C103 1.41, C98 1.53, Ta68 2.16, Mo97 2.69", "H112": "Ta80 1.78"}, "bader_charges_e": {"Ta68": 2.16, "C104": -0.42, "H112": -0.46, "sum over the atoms from the gas": -2.29}, "moments_muB": {"cell": 1.77, "Ta68": 0.0, "C104": 0.0, "H112": 0.0}, "work_function_eV": 3.48, "dipole_e_Å": 0.19, "other_bonds_since_the_reactants": "Ta69–O116, Ta71–C117, Ta71–O118, Ta72–C115, Ta72–C117 and Ta80–H112 formed, and N56–Ta72 parted"}], "vibrations_at_its_top": {"method": "r²SCAN+rVV10, harmonic, with imaginary wavenumbers written as negative", "moving_atoms": "C10H8MoO3Ta", "zero_point_energy_less_the_reactants_eV": -0.19, "wavenumbers_per_cm": [3174, 3158, 3145, 3142, 3060, 3044, 2987, 1987, 1535, 1487, 1474, 1464, 1452, 1427, 1395, 1360, 1309, 1279, 1270, 1239, 1222, 1190, 1100, 1033, 1004, 968, 963, 946, 927, 899, 891, 874, 821, 786, 715, 676, 614, 604, 580, 542, 535, 508, 500, 484, 469, 462, 450, 419, 387, 379, 305, 293, 272, 254, 215, 208, 195, 175, 152, 145, 122, 114, 111, 97, 69, 58, 51, 47, -808]}, "positions_Å": {"the saddle": "N52 4.69 1.40 8.16; Ta68 4.37 1.51 10.53; Ta69 7.71 4.73 10.30; Ta71 7.78 -1.44 10.28; Ta72 7.75 1.46 10.73; Ta80 1.57 1.51 10.24; N83 6.07 0.03 10.31; N84 6.13 3.06 10.33; N95 3.11 -0.22 10.39; N96 3.13 3.28 10.28; Mo97 7.12 1.47 13.61; C98 4.16 0.16 13.50; C99 5.43 -0.36 14.12; C100 6.00 0.18 15.26; C101 5.87 1.55 15.63; C102 5.35 2.58 14.81; C103 4.94 2.51 13.45; C104 4.49 1.40 12.68; H105 3.71 -0.61 12.87; H106 3.43 0.41 14.27; H107 5.77 -1.34 13.81; H108 6.67 -0.43 15.85; H109 6.30 1.86 16.58; H110 5.48 3.59 15.20; H111 4.92 3.48 12.96; H112 3.08 1.64 11.93; C113 8.92 1.41 14.41; O114 10.00 1.40 14.83; C115 7.64 2.98 12.54; O116 7.74 4.21 12.35; C117 7.71 0.03 12.43; O118 7.87 -1.23 12.35", "the path's end": "N52 4.69 1.36 8.06; Ta68 4.61 1.55 10.40; Ta69 7.69 4.70 10.28; Ta71 7.74 -1.45 10.29; Ta72 7.76 1.51 10.78; Ta80 1.50 1.55 10.39; N83 6.11 0.02 10.30; N84 6.19 3.06 10.35; N95 3.10 -0.07 10.36; N96 3.08 3.19 10.41; Mo97 7.08 1.53 13.61; C98 4.14 0.36 13.38; C99 5.32 -0.22 14.11; C100 5.86 0.34 15.25; C101 5.77 1.73 15.58; C102 5.32 2.76 14.72; C103 4.98 2.67 13.34; C104 4.60 1.56 12.56; H105 3.70 -0.40 12.73; H106 3.36 0.67 14.08; H107 5.63 -1.23 13.86; H108 6.49 -0.26 15.89; H109 6.16 2.04 16.54; H110 5.45 3.77 15.10; H111 5.05 3.64 12.83; H112 1.56 1.42 12.16; C113 8.85 1.44 14.50; O114 9.89 1.41 14.98; C115 7.67 3.02 12.53; O116 7.78 4.26 12.36; C117 7.68 0.07 12.46; O118 7.83 -1.19 12.37"}, "notes_on_the_results": {"doubts": ["The single point of the path's start has a force of 0.18 eV/Å, where the run that made its structure had 0.02. That run had no spin, and the single point has moments.", "The single point of the saddle has a force of 0.20 eV/Å, where the run that made its structure had 0.02. That run had no spin, and the single point has moments.", "The single point of the path's end, whose energy is the one used, lies 0.06 eV below the run that made its structure, so the two are probably in different electronic states."]}}, {"sort": "scission of its Mo–CO bond", "equation": "Mo(cht)(CO)₃ → Mo(cht)(CO)₂* + CO*", "reacting_bonds": {"where_the_path's_search_began": "with the molecule's Mo brought to an N atom bonded to five Ta, and its C to a Ta atom bonded to five N", "bonds_to_break": ["Mo97–C115"], "pairs_that_the_search_drew_together": ["Mo97–N90", "C115–Ta75"]}, "outcome": "Two saddles were found on the path. The product has a lower form, which a learned potential found and DFT relaxed, and the way to it wasn't calculated. The reaction energy is that form's.", "doubts": ["Some of these results are doubtful; see the notes after them."], "values": [{"quantity": "barrier, from the bound molecule to the highest saddle", "eV": {"optB88-vdW": 1.65, "rev-vdW-DF2": 1.75}}, {"quantity": "energy of the highest saddle, from the reactants apart", "eV": {"optB88-vdW": -1.74, "rev-vdW-DF2": -1.48, "RPBE": 1.26}}, {"quantity": "reaction energy with all the products on the surface, from the reactants apart", "eV": {"r²SCAN+rVV10": -3.1, "optB88-vdW": -2.73, "rev-vdW-DF2": -2.57, "RPBE": -0.12}, "agreement": "The slab's 3 methods with dispersion agree on the sign, and span 0.53 eV, or 17% of r²SCAN+rVV10's value. RPBE, without dispersion, has the same sign as r²SCAN+rVV10."}], "notes": ["In optB88-vdW the atoms' moments differ much from r²SCAN+rVV10's in the surface before the step, the path's start, saddle 1, intermediate 1, saddle 2, the path's end and the settled product.", "In rev-vdW-DF2 the atoms' moments differ much from r²SCAN+rVV10's in the surface before the step, the path's start, saddle 1, intermediate 1, saddle 2, the path's end and the settled product.", "In RPBE the atoms' moments differ much from r²SCAN+rVV10's in the surface before the step, the path's start, saddle 1, intermediate 1, saddle 2, the path's end and the settled product."], "states": [{"state": "saddle 2", "is": "a saddle", "lengths_Å": {"Mo97–C115": 2.7, "Mo97–N90": 2.28, "C115–Ta75": 2.08}, "imaginary_wavenumber_per_cm": 32, "bonded_neighbours_Å": {"Ta75": "C115 2.08, N90 2.17, N87 2.19, N86 2.22, N91 2.35, N59 2.43", "Mo97": "C113 1.89, C117 1.93, C99 2.19, C104 2.57, C115 2.70, N90 2.28", "C115": "O116 1.17, Ta75 2.08, Mo97 2.70"}, "bader_charges_e": {"Ta75": 1.95, "N90": -1.73, "Mo97": 1.24, "C115": 0.64, "sum over the atoms from the gas": -1.66}, "moments_muB": {"cell": 0.26, "Ta75": 0.0, "N90": 0.0, "Mo97": 0.0, "C115": 0.0}, "work_function_eV": 3.8, "dipole_e_Å": -0.14, "other_bonds_since_the_reactants": "Ta70–O118, Ta73–O114, Ta74–C113, Ta78–C100, Ta78–C101 and Ta79–C102 formed, and Mo97–C101, Mo97–C102 and Mo97–C103 parted"}, {"state": "the settled product", "bonded_neighbours_Å": {"Ta75": "C115 2.04, N90 2.23, N86 2.24, N91 2.24, N87 2.25, N59 2.40", "N90": "Mo97 2.11, Ta78 2.22, Ta75 2.23, Ta47 2.24, Ta79 2.28, Ta74 2.39", "Mo97": "C113 1.93, C117 1.95, C100 2.27, C99 2.34, C101 2.61, N90 2.11", "C115": "O116 1.17, Ta75 2.04"}, "bader_charges_e": {"Ta75": 1.95, "N90": -1.76, "Mo97": 1.2, "C115": 0.64}, "moments_muB": {"cell": 0.88, "Ta75": 0.0, "N90": 0.0, "Mo97": 0.0, "C115": 0.0}, "work_function_eV": 3.84, "dipole_e_Å": -0.14}], "notes_on_the_results": {"doubts": ["The single point of the path's start has a force of 0.14 eV/Å, where the run that made its structure had 0.03. That run had no spin, and the single point has moments.", "The single point of saddle 1 has a force of 0.14 eV/Å, where the run that made its structure had 0.03. That run had no spin, and the single point has moments.", "The single point of intermediate 1 has a force of 0.12 eV/Å, where the run that made its structure had 0.03. That run had no spin, and the single point has moments.", "The single point of saddle 2 has a force of 0.19 eV/Å, where the run that made its structure had 0.03. That run had no spin, and the single point has moments.", "The single point of the path's end has a force of 0.18 eV/Å, where the run that made its structure had 0.02. That run had no spin, and the single point has moments.", "The single point of the settled product has a force of 0.16 eV/Å, where the run that made its structure had 0.02. That run had no spin, and the single point has moments."]}}, {"sort": "a reaction in which its C bonds to the face's N", "equation": "Mo(cht)(CO)₃ → MoC₁₀H₈O₃*, with new covalent bonds", "reacting_bonds": {"where_the_path's_search_began": "as in a pose that reacted while it was relaxed", "bonds_to_form": ["C117–N93"], "pairs_that_the_search_drew_together": ["O118–Ta65", "C117–Ta66", "O116–Ta67", "O114–Ta70"]}, "outcome": "One saddle was found on the path. The product has a lower form, which a learned potential found and DFT relaxed, and the way to it wasn't calculated. The reaction energy is that form's.", "doubts": ["Some of these results are doubtful; see the notes after them."], "values": [{"quantity": "barrier, from the bound molecule to the highest saddle", "eV": {"optB88-vdW": 1.73, "rev-vdW-DF2": 1.6, "RPBE": 1.6}}, {"quantity": "energy of the highest saddle, from the reactants apart", "eV": {"r²SCAN+rVV10": -2.14, "optB88-vdW": -1.66, "rev-vdW-DF2": -1.63, "RPBE": 0.72}, "agreement": "The slab's 3 methods with dispersion agree on the sign, and span 0.51 eV, or 24% of r²SCAN+rVV10's value. RPBE, without dispersion, has the opposite sign to r²SCAN+rVV10."}, {"quantity": "reaction energy with all the products on the surface, from the reactants apart", "eV": {"r²SCAN+rVV10": -3.64, "optB88-vdW": -3.13, "rev-vdW-DF2": -2.97, "RPBE": -0.85}, "agreement": "The slab's 3 methods with dispersion agree on the sign, and span 0.67 eV, or 18% of r²SCAN+rVV10's value. RPBE, without dispersion, has the same sign as r²SCAN+rVV10."}], "notes": ["In optB88-vdW the atoms' moments differ much from r²SCAN+rVV10's in the surface before the step, the path's start, the saddle, the path's end and the settled product.", "In rev-vdW-DF2 the atoms' moments differ much from r²SCAN+rVV10's in the surface before the step, the path's start, the saddle, the path's end and the settled product.", "In RPBE the atoms' moments differ much from r²SCAN+rVV10's in the surface before the step, the path's start, the saddle, the path's end and the settled product."], "states": [{"state": "the saddle", "is": "a saddle", "energy_eV": -2.14, "lengths_Å": {"C117–N93": 1.82, "O118–Ta65": 2.06, "O116–Ta67": 2.09, "O114–Ta70": 2.31}, "imaginary_wavenumber_per_cm": 496, "bonded_neighbours_Å": {"Ta65": "O118 2.06, N84 2.13, N49 2.17, N96 2.21, N81 2.28, N93 2.47, C117 2.63", "Ta66": "N82 2.19, N94 2.23, N93 2.36, N81 2.38, N50 2.41, C115 2.22, C117 2.30", "Ta67": "O116 2.09, N83 2.22, N51 2.23, N94 2.25, N82 2.27, N95 2.30, C115 2.47", "Ta70": "N81 2.16, N85 2.17, N54 2.18, N82 2.20, N86 2.25, O114 2.31", "N93": "C117 1.82, Ta78 2.18, Ta77 2.21, Ta66 2.36, Ta34 2.46, Ta65 2.47", "O114": "C113 1.20, Ta70 2.31", "O116": "C115 1.27, Ta67 2.09", "C117": "O118 1.28, N93 1.82, Mo97 2.09, Ta66 2.30, Ta65 2.63", "O118": "C117 1.28, Ta65 2.06"}, "bader_charges_e": {"Ta65": 2.03, "Ta66": 1.99, "Ta67": 2.05, "Ta70": 2.07, "N93": -1.56, "O114": -1.29, "O116": -1.23, "C117": 0.4, "O118": -1.24, "sum over the atoms from the gas": -1.56}, "moments_muB": {"cell": -0.5, "Ta65": 0.01, "Ta66": -0.01, "Ta67": 0.0, "Ta70": 0.0, "N93": 0.0, "O114": 0.0, "O116": 0.0, "C117": 0.0, "O118": 0.0}, "work_function_eV": 3.13, "dipole_e_Å": 0.54, "other_bonds_since_the_reactants": "Ta66–C115 and Ta67–C115 formed"}, {"state": "the settled product", "bonded_neighbours_Å": {"Ta65": "O118 1.93, N81 2.21, N84 2.25, N96 2.27, N49 2.33, C117 2.35", "Ta66": "C117 2.24, N81 2.25, N94 2.27, N82 2.29, N50 2.31", "Ta67": "O116 2.19, N51 2.21, N94 2.22, N82 2.22, N95 2.22, N83 2.31", "Ta70": "N54 2.18, N85 2.19, N81 2.20, N86 2.21, N82 2.28, O114 2.24", "N93": "C117 1.42, Ta78 2.08, Ta77 2.08", "O114": "C113 1.20, Ta70 2.24", "O116": "C115 1.21, Ta67 2.19", "C117": "N93 1.42, O118 1.45, Mo97 2.24, Ta66 2.24, Ta65 2.35", "O118": "C117 1.45, Ta65 1.93"}, "bader_charges_e": {"Ta65": 1.96, "Ta66": 1.74, "Ta70": 2.01, "N93": -1.36, "O114": -1.29, "O116": -1.29, "C117": 0.12, "O118": -1.08}, "moments_muB": {"cell": -0.16, "Ta65": 0.0, "Ta66": 0.0, "Ta67": -0.01, "Ta70": 0.0, "N93": 0.0, "O114": 0.0, "O116": 0.0, "C117": 0.0, "O118": 0.0}, "work_function_eV": 3.04, "dipole_e_Å": 0.57}], "notes_on_the_results": {"doubts": ["The single point of the path's start has a force of 0.23 eV/Å, where the run that made its structure had 0.03. That run had no spin, and the single point has moments.", "The single point of the saddle has a force of 0.20 eV/Å, where the run that made its structure had 0.02. That run had no spin, and the single point has moments.", "The single point of the path's end has a force of 0.12 eV/Å, where the run that made its structure had 0.02. That run had no spin, and the single point has moments.", "The single point of the settled product has a force of 0.19 eV/Å, where the run that made its structure had 0.02. That run had no spin, and the single point has moments."]}}], "other_sorts_that_were_searched": [{"sort": "scission of one of its C–H bonds at the face's N", "equation": "Mo(cht)(CO)₃ → C₁₀H₇MoO₃* + H*, by C–H scission, with the H going to the face's N", "outcome": "The potential ranked it behind those above, so DFT didn't follow it."}, {"sort": "scission of its Mo–cht bond", "equation": "Mo(cht)(CO)₃ → Mo(CO)₃* + cht*", "outcome": "In DFT its product fell back, with no barrier."}], "rates": {"about": "Rates are by transition-state theory, from each named method's energies on r²SCAN+rVV10's structures, with a value for each temperature. The spread is the range of the methods' logarithms. rev-vdW-DF2 and optB88-vdW are close kin, so their agreement shows little. Gases are ideal, with their translation, rigid rotation, symmetry number and spin. Calculated vibrations are r²SCAN+rVV10's harmonic ones, of the whole molecule and of the surface's light atoms that it engages. A small imaginary one counts as real, and any under 50 cm⁻¹ is raised to that. Estimated vibrations come from a rule of ours, which turns a gas's rigid motions into soft vibrations and is fitted to calculated ones, so their prefactors are only typical ones. On 919 calculated states, most of them outside that fit, it misses the free energy's thermal part by 12% on average (about 13-fold in a rate at 280 °C), and by far more with bulky ligands, so it's shifted to match a like calculated state where there is one. Every site is taken to cover 0.2 nm², to match the calculated one, to ignore its neighbours and to trap each molecule that strikes it while it's empty. Desorption follows from that by detailed balance. “At once” marks a constant over kT/h, about 10¹³ s⁻¹, where this theory fails and no spread is given. A reaction's rate is how fast an unreacted site is converted for good, if that were its only reaction. A product can fall back until its by-product leaves, or until a further step uses it up, which is assumed to take a second. Only the time that a site spends unreacted is counted, so a rate can exceed that step's. An H atom that splits off an arriving molecule on a metal is assumed not to return. The rate includes the wait for a molecule, so it can't exceed the collisions, and methods that all reach that limit may still differ on the barrier. Tunnelling, other conformers and a weakly bound molecule's free gliding are left out, so the spread isn't the whole error. These are single steps on an ideal face, and not rates of growth.", "celsius": [150, 250, 350, 450], "gas_pressure_Pa": 10, "log10_collisions_with_a_site_per_second": [4.2, 4.1, 4.1, 4.1], "the_whole_molecule": {"vibrations": "calculated", "entropy_of_adsorption_J_per_mol_K_at_250_C_and_1_bar": -250, "desorption": {"log10_prefactor_per_second_at_250_C": 21.0, "log10_rate_constant_per_second": {"r²SCAN+rVV10": [-24.7, -16.0, -10.0, -5.8], "rev-vdW-DF2": [-17.6, -10.2, -5.2, -1.6], "optB88-vdW": [-19.5, -11.8, -6.5, -2.8], "spread": [7.1, 5.8, 4.8, 4.2]}}, "log10_share_of_sites_taken_if_it_did_not_react": {"r²SCAN+rVV10": [0.0, 0.0, 0.0, 0.0], "rev-vdW-DF2": [0.0, 0.0, 0.0, 0.0], "optB88-vdW": [0.0, 0.0, 0.0, 0.0], "spread": [0.0, 0.0, 0.0, 0.0]}}, "reactions": [{"equation": "Mo(cht)(CO)₃ → C₁₀H₇MoO₃* + H*, by C–H scission, on the face's metal atoms", "note": "By r²SCAN+rVV10 at 150 °C its H could return within a second, so its rate holds only if that H is carried off.", "vibrations": "calculated", "over_its_transition_state_from_the_bound_molecule": {"log10_prefactor_per_second_at_250_C": 13.4, "log10_rate_constant_per_second": {"r²SCAN+rVV10": [3.5, 5.4, 6.7, 7.6], "rev-vdW-DF2": [3.2, 5.1, 6.4, 7.4], "optB88-vdW": [3.1, 5.1, 6.4, 7.4], "spread": [0.4, 0.3, 0.3]}}, "log10_reverse_rate_constant_per_second": {"r²SCAN+rVV10": [4.1, 5.6, 6.6], "rev-vdW-DF2": [2.1, 4.2, 5.7, 6.7], "optB88-vdW": [1.3, 3.6, 5.1, 6.3]}, "log10_chance_that_a_colliding_molecule_reacts_before_it_leaves": {"r²SCAN+rVV10": [0.0, 0.0, 0.0, 0.0], "rev-vdW-DF2": [0.0, 0.0, 0.0, 0.0], "optB88-vdW": [0.0, 0.0, 0.0, 0.0], "spread": [0.0, 0.0, 0.0, 0.0]}, "log10_rate_per_site_per_second_if_it_were_the_only_reaction": {"r²SCAN+rVV10": [3.4, 4.1, 4.1, 4.1], "rev-vdW-DF2": [3.1, 4.1, 4.1, 4.1], "optB88-vdW": [3.1, 4.1, 4.1, 4.1], "spread": [0.3, 0.0, 0.0, 0.0]}}, {"equation": "Mo(cht)(CO)₃ → Mo(cht)(CO)₂* + CO*", "note": "By r²SCAN+rVV10 at 150 °C its product mostly falls back, so its rate rests on the assumed further step, and would be higher if that is quicker.", "vibrations": "calculated and estimated", "over_its_transition_state_from_the_bound_molecule": {"log10_prefactor_per_second_at_250_C": 13.4, "log10_rate_constant_per_second": {"rev-vdW-DF2": [-6.9, -3.0, -0.4, 1.5], "optB88-vdW": [-5.7, -2.1, 0.4, 2.2]}}, "log10_rate_per_site_per_second_if_it_were_the_only_reaction": {"r²SCAN+rVV10": [-8.0, -6.5, -5.4, -4.6], "rev-vdW-DF2": [-7.4, -5.9, -4.9, -4.2], "optB88-vdW": [-7.3, -5.9, -5.0, -4.2], "spread": [0.7, 0.6, 0.5, 0.4]}}, {"equation": "Mo(cht)(CO)₃ → MoC₁₀H₈O₃*, with new covalent bonds", "note": "By r²SCAN+rVV10 at 350 °C its product mostly falls back, so its rate rests on the assumed further step, and would be higher if that is quicker.", "vibrations": "calculated and estimated", "over_its_transition_state_from_the_bound_molecule": {"log10_prefactor_per_second_at_250_C": 13.4, "log10_rate_constant_per_second": {"r²SCAN+rVV10": [-2.4], "rev-vdW-DF2": [-5.1, -1.6, 0.8, 2.6], "optB88-vdW": [-6.7, -2.9, -0.3, 1.6]}}, "log10_rate_per_site_per_second_if_it_were_the_only_reaction": {"r²SCAN+rVV10": [-2.4, -1.1, -0.9], "rev-vdW-DF2": [-5.1, -2.1, -1.6, -1.4], "optB88-vdW": [-6.7, -2.9, -1.7, -1.5]}}]}, "notes_on_the_results": {"doubts": ["The bound molecule has a bond far longer than in the gas (Mo–C, by 29%), so it's only loosely called whole.", "The single point of the bound molecule has a force of 0.22 eV/Å, where the run that made its structure had 0.02. That run had no spin, and the single point has moments.", "The program warned of the electronic state or energy of the bound molecule (changed order)."]}, "run_times": ["placing of the adsorbate's starts, by geometry alone: 7 s on 4 vCPUs (Intel Xeon).", "relaxations with a learned potential, and not DFT, 2 runs (118 atoms): 2 to 60 s each on one shared H100.", "anneals by molecular dynamics, and relaxations with a learned potential, and not DFT, 4 runs (118 atoms): 34 to 78 s each on one shared H100.", "search for poses with the learned potential PET-MAD-S 1.6.0 and D3 (118 atoms): 847 s on 16 vCPUs (AMD EPYC).", "r²SCAN+rVV10 relaxation, with the learned potential PET-MAD choosing the steps, 10 runs (96 to 118 atoms): 603 to 8,439 s each on 16 vCPUs (AMD EPYC, Intel Xeon).", "r²SCAN+rVV10 single point, with a search for lower electronic states, 19 runs (96 to 118 atoms): 3,048 to 17,603 s each on 32 vCPUs (AMD EPYC, Intel Xeon).", "r²SCAN+rVV10 relaxation of a molecule in the DFT code, with the learned potential PET-MAD choosing the steps (22 atoms): 38 s on 16 vCPUs (AMD EPYC).", "r²SCAN+rVV10 single point of a molecule in the DFT code, with a search for lower electronic states (22 atoms): 77 s on 16 vCPUs (AMD EPYC).", "search for the step's paths with the learned potential PET-MAD and D3(BJ), 4 runs (118 atoms): 2,866 to 6,034 s each on 32 vCPUs (AMD EPYC).", "r²SCAN+rVV10 search for saddles and their ends in the DFT code, with the learned potential PET-MAD choosing the steps, 4 runs (118 atoms): 8,179 to 35,466 s each on 32 vCPUs (AMD EPYC, Intel Xeon).", "r²SCAN+rVV10 search for saddles and their ends in the DFT code, with the learned potential PET-MAD choosing the steps, 4 runs (118 atoms): 15,134 to 24,097 s each on 16 vCPUs (AMD EPYC, Intel Xeon).", "rev-vdW-DF2 single point, with a search for lower electronic states, 12 runs (96 to 118 atoms): 348 to 2,001 s each on 32 vCPUs (AMD EPYC, Intel Xeon).", "optB88-vdW single point, with a search for lower electronic states, 12 runs (96 to 118 atoms): 410 to 1,430 s each on 32 vCPUs (AMD EPYC, Intel Xeon).", "RPBE single point, with a search for lower electronic states, 12 runs (96 to 118 atoms): 517 to 2,383 s each on 32 vCPUs (AMD EPYC, Intel Xeon).", "rev-vdW-DF2 single point of a molecule in the DFT code, with a search for lower electronic states (22 atoms): 23 s on 16 vCPUs (AMD EPYC).", "optB88-vdW single point of a molecule in the DFT code, with a search for lower electronic states (22 atoms): 21 s on 16 vCPUs (AMD EPYC).", "RPBE single point of a molecule in the DFT code, with a search for lower electronic states (22 atoms): 19 s on 16 vCPUs (AMD EPYC).", "rev-vdW-DF2 single points on 3 structures in the DFT code, with a search for lower electronic states (118 atoms): 1,283 s on 32 vCPUs (AMD EPYC).", "optB88-vdW single points on 3 structures in the DFT code, with a search for lower electronic states (118 atoms): 1,486 s on 32 vCPUs (AMD EPYC).", "RPBE single points on 3 structures in the DFT code, with a search for lower electronic states (118 atoms): 3,924 s on 32 vCPUs (AMD EPYC).", "r²SCAN+rVV10 force constants by finite differences in the DFT code, 26 runs (22 to 118 atoms): 663 to 4,219 s each on 16 vCPUs (AMD EPYC, Intel Xeon)."]}